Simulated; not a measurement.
{"formula": "Ba3Au3P2", "space_group": "Cmcm", "property": "electric field gradients and quadrupole couplings", "method": {"name": "r²SCAN+rVV10", "program": "dft", "known_error": "These runs use's own PAW data, which differ from the ground state's."}, "notes": ["The gradients are for atoms at rest. Vzz is the tensor's principal value of largest size. A coupling is the size of eQVzz/h, for the isotope's tabulated quadrupole moment Q (Stone, IAEA, INDC(NDS)-0833, 2021). A site's number counts its element's sites in the structure's order.", "Spin–orbit coupling is left out, which can move the gradients at and beside Au. In our tests it moved some heavy elements' by next to nothing, and Bi's in Bi₂Se₃ by over half."], "caution": "Some of these results are doubtful; see the notes after them.", "structure": {"cell": {"a": 4.368, "b": 12.009, "c": 17.313}, "sites": [["Ba", "4c", 0, 0.1099, 0.25], ["Ba", "8f", 0, 0.3646, 0.0891], ["Au", "4c", 0, 0.8329, 0.25], ["Au", "8f", 0, 0.0836, 0.0596], ["P", "8f", 0, 0.356, 0.6043]], "relaxed_in": "r²SCAN+rVV10", "starting_structure": "a calculated one from the Alexandria database"}, "values": {"sites": {"Ba1": {"Vzz_1e21_V_per_m2": 11.7, "asymmetry": 0.86, "isotope": "137Ba", "quadrupole_coupling_size_MHz": 66.5, "highest_NQR_line_MHz": 37.1}, "Ba2": {"Vzz_1e21_V_per_m2": -7.68, "asymmetry": 0.2, "isotope": "137Ba", "quadrupole_coupling_size_MHz": 43.8, "highest_NQR_line_MHz": 22.0}, "Au1": {"Vzz_1e21_V_per_m2": 8.68, "asymmetry": 0.31, "Vzz_axis": "along a", "isotope": "197Au", "quadrupole_coupling_size_MHz": 115, "highest_NQR_line_MHz": 58.3}, "Au2": {"Vzz_1e21_V_per_m2": 53.1, "asymmetry": 0.62, "Vzz_axis": "at 89° to its shortest bond (to P)", "isotope": "197Au", "quadrupole_coupling_size_MHz": 702, "highest_NQR_line_MHz": 373}, "P": {"Vzz_1e21_V_per_m2": -5.32, "asymmetry": 0.09}}}, "ground_state": {"method": "r²SCAN+rVV10", "program": "dft", "energy_above_hull_meV_per_atom": 68, "magnetic_order": "none"}, "notes_on_the_results": {"notes": ["By Löwdin's projections in the DFT code, Au1's d orbitals hold 9.76 electrons, and dxy + dx²−y² − (dxz + dyz)/2 − dz² is −0.01, with z along the axis of Vzz; Au2's d orbitals hold 9.61 electrons, and dxy + dx²−y² − (dxz + dyz)/2 − dz² is −0.07, with z along the axis of Vzz. These counts move charge from anions to cations, so they compare only between sites with like neighbours, and to about 0.03 electron. A positive imbalance makes Vzz more positive, but uneven p orbitals, which aren't counted, often outweigh it.", "The gradient at Au1 and Au2 is less sure than the known error says. Those of linear gold(I) were 11 to 38% too small, and those of square-planar gold(III) up to 1.9 mm/s off, most of all where the measured one is near zero.", "At Ba1, Ba2 and P, a coarser mesh of k-points may change the gradient by up to a quarter, or by 0.04 × 10²¹ V/m² where it is small.", "Where the asymmetry is near 1, Vzz's sign and axis say little."]}, "run_times": {"this_property": ["r²SCAN+rVV10 single point with electric field gradients (16 atoms, 480 k-points): 5.2 min on 4 vCPUs (Intel Xeon).", "r²SCAN+rVV10 single point with electric field gradients on a coarser k-mesh as a check (16 atoms, 192 k-points): 2.7 min on 4 vCPUs (Intel Xeon).", "r²SCAN+rVV10 single point (16 atoms, 192 k-points): 33 s on 16 vCPUs (Intel Xeon).", "Together these used 40 vCPU-minutes."]}}